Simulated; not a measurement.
{"formula": "La8RuIr2Pd", "space_group": "P2/m", "property": "Mössbauer parameters", "of": {"nucleus": "99Ru"}, "method": {"name": "r²SCAN", "program": "dft", "known_error": "In our tests its isomer shifts missed 11 measured ones by 0.06 mm/s on average, of a range of 1.9."}, "notes": ["The parameters are for atoms at rest. Velocities are for the γ ray of 89.4 keV. The coupling is eQVzz, for the excited level's tabulated quadrupole moment Q of +231 mb (Stone, IAEA, INDC(NDS)-0833, 2021).", "The isomer shift is against Ru metal, from the density at the nucleus by a straight line that is fitted to the measured shifts of 11 sites. Four of those are complex ions, which we calculated in salts of our own choice. We haven't compared this nucleus's calculated couplings with measured ones.", "Spin–orbit coupling is left out, which can move the gradients at and beside Ir. In our tests it moved some heavy elements' by next to nothing, and Bi's in Bi₂Se₃ by over half."], "structure": {"cell": {"a": 6.824, "b": 8.623, "c": 6.854, "beta": 90.6}, "sites": [["La", "2m", 0.2776, 0, 0.6688], ["La", "2n", 0.2857, 0.5, 0.6593], ["La", "4o", 0.2242, 0.239, 0.1656], ["Ru", "1a", 0, 0, 0], ["Ir", "2l", 0.5, 0.2496, 0.5], ["Pd", "1b", 0, 0.5, 0]], "relaxed_in": "r²SCAN", "starting_structure": "a calculated one from the Alexandria database"}, "values": {"sites": {"Ru": {"isomer_shift_mm_per_s": 0.42, "quadrupole_coupling_mm_per_s": -0.52, "Vzz_1e21_V_per_m2": -6.74, "asymmetry": 0.34, "Vzz_axis": "towards a neighbouring La"}}}, "ground_state": {"method": "r²SCAN", "program": "dft", "energy_above_hull_meV_per_atom": 40, "magnetic_order": "none"}, "notes_on_the_results": {"notes": ["By Löwdin's projections, Ru's d orbitals hold 7.56 electrons, and dxy + dx²−y² − (dxz + dyz)/2 − dz² is +0.01, with z along the axis of Vzz. These counts move charge from anions to cations, so they compare only between sites with like neighbours, and to about 0.03 electron. A positive imbalance makes Vzz more positive, but uneven p orbitals, which aren't counted, often outweigh it."]}, "run_times": {"this_property": ["r²SCAN single point with electric field gradients, 2 runs (12 atoms): 25 s (200 k-points) and 39 s (480 k-points) on 16 vCPUs (Intel Xeon).", "r²SCAN single point (12 atoms, 200 k-points): 17 s on 16 vCPUs (AMD EPYC).", "Together these used 22 vCPU-minutes."]}}